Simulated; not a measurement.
{"formula": "DyRu2Zn20", "space_group": "Fd-3m", "property": "electric field gradients and quadrupole couplings", "method": {"name": "r²SCAN", "program": "our DFT code", "known_error": "In our tests on 74 crystals, 83 quadrupole couplings of various elements lay typically 10% from the measured ones, and within 25% four times in five, though small ones can be far off."}, "notes": ["The gradients are for atoms at rest. Vzz is the tensor's principal value of largest size. A coupling is the size of eQVzz/h, for the isotope's tabulated quadrupole moment Q (Stone, IAEA, INDC(NDS)-0833, 2021). A site's number counts its element's sites in the structure's order.", "In our tests on five metals of lanthanides with 4f in the core, each relaxed in both codes, our DFT code's and VASP's gradients at atoms other than the lanthanide and Pt differed by up to a quarter, and small ones and their asymmetries by more.", "Any hyperfine field from the 4f moments of Dy is left out.", "The remaining notes are on the crystal's structure and ground state.", "Dy is calculated as trivalent, with its 4f electrons held in the core, so their moment and levels are left out. Its PAW file is pslibrary's, regenerated with an added f projector that was set by agreement with VASP."], "caution": "Some of these results are doubtful; see the notes after them.", "values": {"sites": {"Dy": {"Vzz_1e21_V_per_m2": 0.0}, "Ru": {"Vzz_1e21_V_per_m2": -8.49, "asymmetry": 0.0, "isotope": "101Ru", "quadrupole_coupling_size_MHz": 94.4, "highest_NQR_line_MHz": 28.3}, "Zn1": {"Vzz_1e21_V_per_m2": -2.93, "asymmetry": 0.0, "Vzz_axis": "along ⟨111⟩ (towards a neighbouring Dy)", "isotope": "67Zn", "quadrupole_coupling_size_MHz": 8.66, "highest_NQR_line_MHz": 2.6}, "Zn2": {"Vzz_1e21_V_per_m2": -12.7, "asymmetry": 0.12, "Vzz_axis": "along ⟨110⟩ (towards a neighbouring Ru)", "isotope": "67Zn", "quadrupole_coupling_size_MHz": 37.5, "highest_NQR_line_MHz": 11.2}, "Zn3": {"Vzz_1e21_V_per_m2": -6.75, "asymmetry": 0.61, "Vzz_axis": "towards a neighbouring Ru", "isotope": "67Zn", "quadrupole_coupling_size_MHz": 19.9, "highest_NQR_line_MHz": 5.62}}}, "structure": {"origin_choice": 2, "cell": {"a": 14.054}, "sites": [["Dy", "8a", 0.125, 0.125, 0.125], ["Ru", "16d", 0.5, 0.5, 0.5], ["Zn", "16c", 0, 0, 0], ["Zn", "48f", 0.4881, 0.125, 0.125], ["Zn", "96g", 0.0593, 0.0593, 0.325]], "relaxed_in": "r²SCAN", "starting_structure": "a calculated one from the Materials Project"}, "ground_state": {"method": "r²SCAN", "program": "our DFT code", "energy_above_hull_meV_per_atom": 7, "magnetic_order_without_4f_moments": "none"}, "notes_on_the_results": {"notes": ["At Ru, a coarser mesh of k-points may change the gradient by up to a quarter, or by 0.04 × 10²¹ V/m² where it is small."]}, "run_times": {"this_property": ["Our DFT code, r²SCAN single point with electric field gradients, 2 runs (46 atoms): 42 s (6×6×6 k-mesh) and 42 s (5×5×5 k-mesh) on 16 vCPUs (Intel Xeon)."]}}